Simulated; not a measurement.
{"material": "amorphous SiO₂/largely crystalline HfO₂ with an oxide layer of Tb, at 10.9×10¹⁴ cations/cm²", "family": "thinner and thicker dipole layers between amorphous silica and largely crystalline hafnia", "design": {"dopant": "Tb", "codopant": null, "share": 50, "cations": 12}, "added_cations_1e14_per_cm2": {"Tb": 10.88}, "method": "Learned potentials made this structure. NEP89 quenched the two films, and PET-MAD relaxed them, and then, with every mass set to 25 u, melted the middle of the stack at 5000 K, held it at 3200 K for 4.5 ps, cooled it to 1400 K in 9 ps and then to 100 K, and relaxed it. r²SCAN in our DFT code at 500 eV (PAW, Γ point, dipole correction) then relaxed it for up to 12 steps, towards 0.12 eV/Å. Atoms tagged 0 stayed where the potentials put them, and those tagged 2 moved as one body. The undoped stacks' and crystalline oxides' values were calculated beforehand in our DFT code, with the same PAW files. A threshold shift is the vacuum step of a blank, which is the same stack with a layer of HfO₂, less this stack's. The learned potential is poor for open 4f shells, so it melted Y in place of Tb, and only the DFT relaxation tells the two apart. There Tb is trivalent, with its 4f electrons held in the core, so their levels are left out of the gap. The blank's layer has as many cations as this one. What HSE06 adds to the blank is taken from a blank with eight. No cell was tested for whether bonds still join the silica to the hafnia.", "check_against_measurements": "At this dose the method failed its check. With La, Al and Y, mean shifts from the blank were 0.37 V off, where predicting no shift gives 0.29, though the three came out in the measured order. From the stack with no layer, which wasn't the check's zero, they were 0.20 V off. The measured values were interpolated or scaled from other doses, and the other elements and quantities are unchecked at this one. No measured shift was compared for Tb.", "limits": "There is no silicon channel, gate metal or fixed charge, and the layer was put at the interface by hand. The potentials have no explicit long-range electrostatics. PET-MAD's energies favour large dipoles more than r²SCAN's do, so it probably exaggerates differences between layers. The slab's free faces can set its gap. The melt's height is fixed by an assumed volume for each oxide, which the added thickness mostly repeats.", "note": "This is one small glass. Its step scatters from glass to glass by 0.6 to 1.2 V, depending on the layer, so only the mean of many is a prediction. A state's shares are as our DFT code divides it among the atoms, and another division would give other shares.", "caution": "Some of these results are doubtful; see the notes after them.", "zero_of_the_shifts": "The blank only adds HfO₂ to HfO₂, which should shift nothing, yet its vacuum step lies 0.41 ± 0.05 V from that of the stack with no layer, for an unknown cause. So the zero of these shifts is unsure by about that much, and those from the blank were mostly more negative than the measured ones.", "threshold_shift_of_all_cells_V": {"mean": -0.633, "standard_error": 0.089, "cells": 128, "mean_from_the_stack_with_no_layer": -0.223}, "r2SCAN": {"vacuum_step_hafnia_less_silica_eV": -1.501, "slab_gap_eV": 4.083, "highest_filled_state_shares": {"Si": 0.01, "O": 0.95, "Hf": 0.0, "Tb": 0.04}, "lowest_empty_state_shares": {"Si": 0.0, "O": 0.39, "Hf": 0.61, "Tb": 0.0}, "threshold_shift_V": -0.186, "largest_force_left_eV_per_angstrom": 0.097, "dopants": {"Tb": {"effective_coordination_number": 5.76, "oxygen_bond_angstrom": 2.306, "share_of_its_oxygens_on_Si": 0.51, "share_of_its_oxygens_on_Hf": 0.44}}, "Si_O_Si_bridges": 39, "oxygens_on_one_Si": 18, "O_O_bonds": 0}, "structure_from_the_learned_potentials": {"cell_angstrom": [10.5, 10.5, 30.0], "elements": "Si O Si O O O O O O Si O O O O Si Si O Si O Si O O O O Si O Si Si O O Si O O Si Si Si O O O Si O Si O O O Si Si Si Si O O O O O O O O O O O Si Si O O Si O O Si O O O O Hf O O O O O O O O O O O Hf Hf Hf O Hf O O O O O Hf Hf O O Hf O Hf O O O Hf O O O O Hf Hf O O Hf O O O O Hf Hf O O Hf Hf O O Hf O O Hf O O O Hf Hf O O O Hf O Hf O Hf O O O Tb O Tb O Tb O O Tb Tb O O O O O O O Tb Tb O Tb O Tb Tb O Tb Tb O O", "tags": "111010101100101011100001100001100000100110101101111001101110001000011100111121222112111212221112212122221211222122212111211211122111122112212222111111111111111111111111111111", "positions_angstrom": [[4.67, 6.485, 15.378], [10.297, 0.698, 9.962], [3.875, 9.476, 10.96], [9.895, 1.526, 5.966], [3.18, 2.507, 12.347], [2.95, 8.216, 5.244], [5.631, 7.817, 15.082], [3.954, 6.67, 8.669], [7.746, 3.95, 10.102], [6.224, 1.11, 13.697], [7.539, 0.433, 5.197], [5.524, 9.154, 5.169], [1.058, 7.081, 11.745], [8.316, 4.594, 7.609], [9.068, 0.202, 10.965], [4.426, 3.384, 8.492], [1.028, 0.851, 12.649], [7.184, 4.678, 8.723], [1.642, 2.339, 10.375], [0.412, 2.685, 6.509], [1.203, 8.597, 7.155], [1.874, 0.763, 8.133], [1.94, 2.366, 6.092], [7.261, 6.175, 9.474], [8.11, 5.459, 10.684], [10.326, 4.081, 5.944], [7.068, 9.426, 5.639], [8.041, 10.284, 8.239], [0.317, 2.795, 8.138], [5.102, 8.637, 10.176], [1.592, 2.242, 12.017], [9.375, 7.399, 7.189], [2.1, 6.208, 6.738], [9.219, 7.242, 5.572], [4.06, 9.236, 5.898], [2.875, 1.327, 6.943], [0.802, 1.874, 15.745], [3.12, 4.274, 8.163], [8.546, 5.795, 5.247], [1.651, 0.492, 16.109], [8.123, 7.791, 15.93], [1.636, 7.568, 5.965], [9.421, 9.356, 11.865], [5.764, 4.244, 8.138], [7.376, 2.028, 14.407], [4.433, 2.071, 11.415], [8.265, 1.59, 6.074], [4.087, 8.269, 8.919], [0.518, 6.789, 10.274], [4.606, 2.999, 10.085], [7.881, 10.283, 9.848], [0.289, 7.352, 5.039], [3.415, 0.221, 5.9], [9.732, 5.753, 10.594], [2.828, 8.988, 9.752], [9.588, 9.929, 7.903], [7.83, 5.614, 12.255], [4.27, 0.544, 10.923], [8.701, 1.364, 12.008], [7.849, 1.303, 7.653], [10.303, 8.498, 7.953], [2.657, 5.803, 8.213], [1.494, 5.951, 9.313], [7.112, 9.356, 7.271], [8.732, 4.411, 6.066], [4.313, 8.902, 7.45], [8.168, 8.371, 5.038], [0.859, 1.608, 9.156], [3.322, 9.115, 12.433], [10.451, 8.061, 9.486], [4.19, 2.051, 7.589], [7.878, 3.098, 5.573], [4.241, 9.859, 19.425], [6.132, 8.925, 19.415], [2.598, 0.61, 19.4], [0.922, 10.272, 17.38], [0.818, 4.327, 24.961], [4.088, 3.266, 20.567], [4.32, 4.327, 24.962], [0.819, 9.576, 24.962], [9.571, 1.918, 22.952], [4.637, 9.675, 17.342], [9.362, 3.633, 19.703], [7.82, 9.575, 24.961], [7.879, 10.109, 19.54], [2.132, 3.185, 17.005], [6.108, 7.464, 20.882], [4.321, 9.575, 24.962], [2.621, 7.28, 20.78], [6.07, 9.893, 23.142], [6.068, 1.92, 22.952], [9.571, 9.892, 23.141], [9.52, 8.841, 19.153], [4.289, 0.769, 21.311], [0.704, 4.711, 19.772], [2.569, 8.425, 24.532], [4.316, 7.135, 24.899], [0.279, 7.579, 16.831], [9.571, 3.176, 24.534], [2.441, 5.838, 19.233], [4.32, 5.76, 23.432], [7.822, 4.326, 24.962], [7.822, 7.134, 24.902], [4.321, 1.886, 24.909], [9.579, 7.489, 20.826], [2.569, 4.645, 23.143], [0.857, 6.01, 21.335], [1.686, 3.075, 18.903], [9.571, 4.64, 23.139], [6.07, 3.175, 24.535], [9.571, 8.425, 24.533], [7.759, 1.132, 21.132], [0.82, 7.134, 24.906], [4.321, 0.513, 23.436], [2.564, 7.171, 22.948], [4.386, 6.055, 21.201], [0.821, 1.885, 24.908], [1.229, 4.937, 16.717], [7.926, 5.057, 19.241], [0.859, 9.961, 19.48], [2.572, 1.923, 22.954], [6.289, 6.404, 19.146], [9.708, 2.053, 20.864], [2.57, 3.177, 24.536], [0.809, 0.715, 21.263], [0.872, 8.516, 20.946], [2.52, 2.072, 20.803], [6.071, 4.643, 23.144], [6.071, 7.168, 22.95], [5.811, 2.147, 20.795], [7.855, 6.066, 21.243], [0.887, 3.299, 21.245], [6.496, 3.689, 19.694], [7.821, 0.51, 23.434], [0.819, 5.762, 23.432], [9.663, 0.792, 19.332], [4.249, 8.541, 20.986], [7.82, 1.884, 24.904], [0.821, 0.513, 23.435], [9.759, 6.132, 19.307], [7.822, 5.76, 23.432], [9.573, 7.168, 22.95], [6.07, 8.426, 24.532], [2.571, 9.897, 23.145], [5.02, 0.957, 14.811], [7.978, 5.152, 17.327], [10.252, 5.429, 12.848], [4.601, 6.375, 17.042], [9.505, 9.321, 16.694], [7.901, 8.668, 21.103], [9.525, 5.988, 16.081], [2.008, 9.894, 14.969], [2.979, 1.258, 16.643], [0.838, 9.064, 13.048], [9.722, 1.814, 13.883], [3.194, 7.135, 15.054], [4.08, 3.447, 17.382], [2.566, 8.521, 19.024], [0.661, 3.383, 12.713], [9.042, 4.384, 14.413], [9.528, 10.094, 14.584], [6.449, 10.057, 13.317], [6.329, 8.053, 17.281], [8.14, 8.615, 13.752], [5.317, 5.207, 14.65], [5.105, 1.353, 16.979], [5.72, 2.177, 12.473], [6.961, 4.156, 13.771], [2.235, 7.004, 17.165], [5.728, 0.993, 19.157], [4.591, 4.885, 19.044], [4.16, 9.347, 14.464], [9.979, 7.25, 13.956], [7.592, 10.025, 17.557]]}, "structure_after_r2SCAN": {"cell_angstrom": [10.5, 10.5, 30.0], "elements": "Si O Si O O O O O O Si O O O O Si Si O Si O Si O O O O Si O Si Si O O Si O O Si Si Si O O O Si O Si O O O Si Si Si Si O O O O O O O O O O O Si Si O O Si O O Si O O O O Hf O O O O O O O O O O O Hf Hf Hf O Hf O O O O O Hf Hf O O Hf O Hf O O O Hf O O O O Hf Hf O O Hf O O O O Hf Hf O O Hf Hf O O Hf O O Hf O O O Hf Hf O O O Hf O Hf O Hf O O O Tb O Tb O Tb O O Tb Tb O O O O O O O Tb Tb O Tb O Tb Tb O Tb Tb O O", "tags": "111010101100101011100001100001100000100110101101111001101110001000011100111121222112111212221112212122221211222122212111211211122111122112212222111111111111111111111111111111", "positions_angstrom": [[4.842, 6.45, 15.068], [10.294, 0.729, 9.938], [3.93, 9.492, 10.896], [9.895, 1.526, 5.966], [3.281, 2.433, 12.319], [2.95, 8.216, 5.244], [5.85, 7.733, 14.736], [3.954, 6.67, 8.669], [7.662, 4.163, 10.199], [6.345, 1.098, 13.513], [7.539, 0.433, 5.197], [5.524, 9.154, 5.169], [1.157, 7.088, 11.665], [8.316, 4.594, 7.609], [9.078, 0.191, 10.926], [4.426, 3.384, 8.492], [1.079, 0.826, 12.543], [7.17, 4.752, 8.712], [1.724, 2.322, 10.328], [0.412, 2.685, 6.509], [1.203, 8.597, 7.155], [1.874, 0.763, 8.133], [1.94, 2.366, 6.092], [7.267, 6.317, 9.327], [8.078, 5.724, 10.626], [10.326, 4.081, 5.944], [7.068, 9.426, 5.639], [8.041, 10.284, 8.239], [0.317, 2.795, 8.138], [5.14, 8.619, 10.133], [1.694, 2.205, 11.964], [9.375, 7.399, 7.189], [2.1, 6.208, 6.738], [9.219, 7.242, 5.572], [4.06, 9.236, 5.898], [2.875, 1.327, 6.943], [1.016, 1.905, 15.512], [3.12, 4.274, 8.163], [8.546, 5.795, 5.247], [1.852, 0.53, 15.912], [8.27, 7.778, 15.752], [1.636, 7.568, 5.965], [9.45, 9.326, 11.76], [5.764, 4.244, 8.138], [7.409, 2.024, 14.336], [4.51, 2.049, 11.341], [8.265, 1.59, 6.074], [4.104, 8.261, 8.901], [0.553, 6.829, 10.225], [4.623, 3.043, 10.072], [7.869, 10.28, 9.839], [0.289, 7.352, 5.039], [3.415, 0.221, 5.9], [9.719, 5.849, 10.514], [2.86, 9.005, 9.715], [9.588, 9.929, 7.903], [7.807, 5.998, 12.183], [4.361, 0.545, 10.8], [8.696, 1.369, 11.95], [7.849, 1.303, 7.653], [10.303, 8.498, 7.953], [2.657, 5.803, 8.213], [1.472, 5.93, 9.277], [7.112, 9.356, 7.271], [8.732, 4.411, 6.066], [4.313, 8.902, 7.45], [8.168, 8.371, 5.038], [0.874, 1.614, 9.142], [3.386, 9.148, 12.357], [10.493, 8.117, 9.483], [4.19, 2.051, 7.589], [7.878, 3.098, 5.573], [4.394, 9.921, 19.062], [6.284, 9.004, 19.105], [2.758, 0.657, 19.114], [1.07, 10.332, 17.149], [0.985, 4.429, 24.622], [4.266, 3.333, 20.246], [4.487, 4.429, 24.622], [0.986, 9.678, 24.623], [9.738, 2.019, 22.613], [4.815, 9.681, 16.958], [9.546, 3.694, 19.352], [7.986, 9.677, 24.622], [8.029, 10.185, 19.232], [2.354, 3.228, 16.688], [6.265, 7.545, 20.553], [4.488, 9.677, 24.622], [2.786, 7.351, 20.444], [6.237, 9.995, 22.803], [6.235, 2.022, 22.613], [9.738, 9.994, 22.802], [9.67, 8.908, 18.859], [4.458, 0.845, 20.986], [0.88, 4.782, 19.407], [2.736, 8.527, 24.193], [4.483, 7.237, 24.56], [0.441, 7.614, 16.559], [9.738, 3.278, 24.195], [2.627, 5.905, 18.915], [4.487, 5.862, 23.092], [7.989, 4.428, 24.623], [7.989, 7.236, 24.563], [4.488, 1.988, 24.569], [9.735, 7.545, 20.48], [2.736, 4.746, 22.804], [1.002, 6.076, 20.98], [1.924, 3.14, 18.587], [9.738, 4.742, 22.8], [6.237, 3.277, 24.196], [9.738, 8.526, 24.194], [7.921, 1.207, 20.804], [0.987, 7.236, 24.566], [4.488, 0.615, 23.097], [2.731, 7.273, 22.609], [4.561, 6.138, 20.874], [0.988, 1.987, 24.568], [1.373, 4.966, 16.483], [8.089, 5.095, 18.922], [1.015, 10.035, 19.202], [2.739, 2.025, 22.614], [6.477, 6.481, 18.826], [9.875, 2.135, 20.525], [2.737, 3.279, 24.197], [0.97, 0.806, 20.941], [1.038, 8.575, 20.633], [2.695, 2.154, 20.467], [6.238, 4.745, 22.804], [6.238, 7.27, 22.611], [5.97, 2.204, 20.468], [8.032, 6.139, 20.917], [1.057, 3.381, 20.891], [6.672, 3.743, 19.394], [7.988, 0.612, 23.095], [0.986, 5.864, 23.093], [9.823, 0.861, 19.016], [4.4, 8.624, 20.642], [7.987, 1.986, 24.565], [0.988, 0.615, 23.096], [9.912, 6.193, 18.93], [7.989, 5.862, 23.093], [9.74, 7.27, 22.611], [6.237, 8.527, 24.192], [2.738, 9.998, 22.805], [5.047, 0.987, 14.509], [8.068, 5.096, 17.021], [10.38, 5.391, 12.689], [4.807, 6.366, 16.729], [9.655, 9.357, 16.434], [8.055, 8.738, 20.785], [9.683, 5.979, 15.866], [2.158, 9.879, 14.822], [3.186, 1.275, 16.454], [0.895, 9.066, 12.98], [9.787, 1.828, 13.794], [3.375, 7.127, 14.782], [4.3, 3.496, 17.029], [2.732, 8.58, 18.693], [0.79, 3.356, 12.656], [9.082, 4.314, 14.123], [9.644, 10.052, 14.352], [6.579, 10.043, 13.177], [6.478, 8.045, 17.008], [8.159, 8.439, 13.558], [5.392, 5.134, 14.336], [5.372, 1.458, 16.636], [5.866, 2.174, 12.288], [7.021, 4.124, 13.405], [2.408, 7.068, 16.865], [5.88, 1.052, 18.828], [4.774, 4.944, 18.714], [4.33, 9.349, 14.34], [10.087, 7.175, 13.844], [7.727, 10.119, 17.262]]}, "notes_on_the_results": {"known_limit": "Where our DFT code holds a lanthanide's 4f shell in the core, it uses pslibrary's PAW files with an added f projector. That projector was set by agreement with VASP, so a repeat in VASP isn't wholly independent. "}, "run_times": ["melt and quench of 2 cells with the learned potential PET-MAD, 64 runs (174 atoms): 2,714 to 5,619 s each on 4 vCPUs (AMD EPYC, Intel Xeon).", "r²SCAN relaxation in our DFT code, 128 runs (174 atoms): 144 to 793 s each on 16 vCPUs (AMD EPYC, Intel Xeon).", "HSE06 single point in our DFT code, 4 runs (174 atoms): 538 to 1,112 s each on 16 vCPUs (AMD EPYC, Intel Xeon)."]}